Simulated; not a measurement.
{"formula": "CoRu4Ir4", "space_group": "I4/mmm", "property": "plasma frequency and Fermi velocity", "method": {"name": "r²SCAN", "program": "The DFT code and BoltzTraP2 26.3.1", "known_error": "In our tests on 28 metals, its plasma frequencies missed the measured ones by 13% in the median and were mostly too high, most of all in the magnets Fe and FeSn, at 1.7 and 2.6 times the measured."}, "notes": ["BoltzTraP2 interpolated the bands from 7650 irreducible k-points. The sums over the Fermi surface are at 300 K, without spin–orbit coupling. The plasma frequency is Drude's, unscreened. All electrons are taken to have one mean free path λ, which isn't calculated. Correlations that make electrons heavier are left out.", "These are the figures of the magnetic order that is given, and can change much with that order.", "The remaining notes are on the crystal's structure and ground state.", "r²SCAN puts the magnetic metals Cr, Fe and Co too low in energy beside many of their compounds, so one that has been made can seem unstable, most of all where that element is among its competing phases.", "r²SCAN can give a metal moments that are too large, or that the real one lacks, and can choose the wrong order."], "structure": {"cell": {"a": 8.039, "c": 3.779}, "sites": [["Co", "2a", 0, 0, 0], ["Ru", "8i", 0.3373, 0, 0], ["Ir", "8h", 0.3331, 0.3331, 0]], "relaxed_in": "r²SCAN", "starting_structure": "a calculated one from the Alexandria database"}, "values": {"plasma_frequency_eV": 6.11, "rms_fermi_velocity_1e5_m_per_s": 4.8, "resistivity_times_mean_free_path_1e-16_ohm_m2": 6.94, "lowest_plasma_frequency_eV": 5.92, "highest_plasma_frequency_eV": 6.47, "resistivity_times_mean_free_path_along_best_axis_1e-16_ohm_m2": 6.09, "resistivity_times_mean_free_path_along_worst_axis_1e-16_ohm_m2": 7.47, "spin_polarisation_of_current_percent": -31}, "ground_state": {"method": "r²SCAN", "program": "dft", "energy_above_hull_meV_per_atom": 72, "magnetic_order": "ferromagnetic"}, "notes_on_the_results": {"notes": ["The plasma frequency is 5.92 eV in the ab plane and 6.47 along c, with a root mean square of 6.11.", "The resistivity times λ is 7.47 × 10⁻¹⁶ Ω m² in the ab plane and 6.09 along c, with a harmonic mean of 6.94.", "The mean plasma frequency is 3.60 eV for the majority spin and 4.94 eV for the minority spin, which add in squares. In these sums the two spins have 0.37 and 0.47 states per eV and atom, with root-mean-square velocities of 4.26 and 5.18 × 10⁵ m/s. With one relaxation time, the current's spin polarisation is 31%, in favour of the minority spin."]}, "run_times": {"this_property": ["r²SCAN single point with band energies, 31 runs (9 atoms, 1,280 k-points, spin-polarised): from 20 s (bands at 510 k-points) to 77 s (bands at 498 k-points) on 16 vCPUs, summing to 20 min.", "BoltzTraP2, band interpolation and Boltzmann transport, 5 runs (9 atoms): from 11 s (21 bands, 78 irreducible k-points) to 1.7 min (22 bands, 2,730 irreducible k-points) on 4 vCPUs (Intel Xeon), summing to 3.0 min.", "BoltzTraP2, band interpolation and Boltzmann transport (9 atoms, 22 bands, 7,650 irreducible k-points): 5.5 min on 32 vCPUs (Intel Xeon).", "Together these used 8.4 vCPU-hours."]}}